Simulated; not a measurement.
{"formula": "C13H20O5", "space_group": "P2_1", "property": "relaxed structure and formation energy", "method": {"name": "r²SCAN+rVV10", "program": "dft", "known_error": "On molecular and organic crystals with hydrogen in our tests, none with a Hubbard U, it put 14 formation energies 0.1 eV per atom below their measured enthalpies, and made volumes 5% too small, on average. Its competing phases and elements may have used any of our builds. Put on one zero, their energies agreed within 0.13 meV per atom in nine of ten, but about one magnetic run in fifty ended in another state."}, "notes": ["The hull is built from a list of measured and predicted phases of these elements, in the same method. Most of those were relaxed by a learned potential and then loosely by DFT, which in a few left the potential's cell as it was.", "The formation energy leaves out zero-point energy, which matters with so much hydrogen.", "The cohesive energy is relative to free atoms, and not to free molecules.", "An organic compound can lie far above the hull and still keep, since its bonds change only over high barriers.", "The groups are judged by their atoms' distances, and leave out bonds to metals.", "A label such as C1 counts that element's sites, in the structure's order.", "The formation energy is relative to graphite, H₂ molecules and O₂ molecules.", "Our list of phases has no other structure of this formula, so none was compared.", "In a crystal of molecules, the gap in r²SCAN+rVV10 was typically 35 to 45% narrower than by G₀W₀ in our tests."], "values": {"formation_energy_eV_per_atom": -0.336, "energy_above_hull_meV_per_atom": 170, "cohesive_energy_eV_per_atom": 4.58, "band_gap_eV": 5.1, "gap_is_direct": false, "least_direct_gap_eV": 5.12, "density_g_per_cm3": 1.41, "volume_Å3_per_atom": 7.93, "magnetic_order": "none", "covalent_groups_of_non_metals_per_formula_unit": {"C13H20O5": 1}, "dimensions_of_bonding": 0, "is_polar": true, "nearest_neighbours_Å": {"C–H": 1.09, "C–O": 1.22}, "neighbours": {"C1, C3, C9 and C12": "2 H at 1.09 to 1.10 Å (105 to 107° apart) and 2 C at 1.51 to 1.53 Å (C–C–C 110 to 118°)", "C2": "2 O at 1.22 and 1.34 Å (118° apart) and 1 C at 1.51 Å", "C4, C8 and C13": "1 H at 1.09 to 1.10 Å, 1 O at 1.42 to 1.43 Å and 2 C at 1.51 to 1.53 Å", "C5 and C7": "3 H at 1.09 Å and 1 C at 1.50 to 1.52 Å", "C6": "1 O at 1.48 Å and 3 C (1 at 1.52 and 2 at 1.53 Å)", "C10": "1 H at 1.11 Å, 2 O at 1.41 and 1.42 Å and 1 C at 1.50 Å", "C11": "2 H at 1.09 and 1.10 Å (110° apart), 1 O at 1.42 Å and 1 C at 1.52 Å (O–C–C 109°)", "H1, H2, H3, H4, H5, H6, H7, H8, H9, H10, H11, H12, H13, H14, H15, H16, H17, H18, H19 and H20": "1 C at 1.09 to 1.11 Å", "O1, O3, O4 and O5": "2 C at 1.34 to 1.48 Å (111 to 121° apart)", "O2": "1 C at 1.22 Å"}, "lowest_mixture_of_other_formulas": [{"formula": "H2O", "space_group": "R-3", "share_of_atoms": 0.395, "formation_energy_eV_per_atom": -1.067, "structure_is_from": "the Materials Project"}, {"formula": "CH4", "space_group": "I-43m", "share_of_atoms": 0.329, "formation_energy_eV_per_atom": -0.258, "structure_is_from": "the Materials Project"}, {"formula": "C", "share_of_atoms": 0.276}], "energy_above_that_mixture_meV_per_atom": 170}, "structure": {"cell": {"a": 9.088, "b": 7.203, "c": 9.281, "beta": 97.05}, "sites": [["C", "2a", 0.0242, 0.0105, 0.3168], ["C", "2a", 0.0269, 0.8364, 0.072], ["C", "2a", 0.1125, 0.9373, 0.1982], ["C", "2a", 0.1394, 0.5, 0.7354], ["C", "2a", 0.129, 0.1509, 0.6839], ["C", "2a", 0.1835, 0.3045, 0.7886], ["C", "2a", 0.2535, 0.446, 0.2576], ["C", "2a", 0.3406, 0.6797, 0.6806], ["C", "2a", 0.3502, 0.2809, 0.8348], ["C", "2a", 0.3727, 0.3107, 0.3133], ["C", "2a", 0.389, 0.7943, 0.5578], ["C", "2a", 0.441, 0.454, 0.8823], ["C", "2a", 0.4736, 0.5727, 0.7548], ["H", "2a", 0.0087, 0.1498, 0.658], ["H", "2a", 0.0477, 0.932, 0.4178], ["H", "2a", 0.0528, 0.1553, 0.3413], ["H", "2a", 0.1617, 0.5917, 0.8292], ["H", "2a", 0.163, 0.0166, 0.7312], ["H", "2a", 0.1683, 0.0496, 0.1475], ["H", "2a", 0.1777, 0.17, 0.5831], ["H", "2a", 0.1594, 0.375, 0.1975], ["H", "2a", 0.2007, 0.8423, 0.2422], ["H", "2a", 0.2172, 0.5193, 0.3498], ["H", "2a", 0.3032, 0.7745, 0.7616], ["H", "2a", 0.2987, 0.8831, 0.5094], ["H", "2a", 0.2981, 0.545, 0.1851], ["H", "2a", 0.3353, 0.2122, 0.3929], ["H", "2a", 0.3603, 0.1806, 0.9236], ["H", "2a", 0.3874, 0.5375, 0.9597], ["H", "2a", 0.3984, 0.2149, 0.7452], ["H", "2a", 0.425, 0.7027, 0.4744], ["H", "2a", 0.4525, 0.909, 0.0603], ["H", "2a", 0.4837, 0.983, 0.327], ["O", "2a", 0.1129, 0.2804, 0.9222], ["O", "2a", 0.0818, 0.8048, 0.9616], ["O", "2a", 0.2225, 0.5618, 0.6239], ["O", "2a", 0.4154, 0.2075, 0.1961], ["O", "2a", 0.4933, 0.4133, 0.3844]], "relaxed_in": "r²SCAN+rVV10", "before_relaxation": {"source": "a measured one from the Crystallography Open Database", "space_group": "P2_1", "cell": {"a": 9.091, "b": 7.474, "c": 9.459, "beta": 94.8}, "sites": [["C", "2a", 0.0294, 0, 0.3175], ["C", "2a", 0.0427, 0.837, 0.0756], ["C", "2a", 0.1215, 0.9342, 0.199], ["C", "2a", 0.1319, 0.497, 0.7364], ["C", "2a", 0.1343, 0.1583, 0.693], ["C", "2a", 0.1774, 0.311, 0.7925], ["C", "2a", 0.265, 0.4382, 0.2634], ["C", "2a", 0.3343, 0.6747, 0.6796], ["C", "2a", 0.342, 0.2957, 0.8426], ["C", "2a", 0.3798, 0.3055, 0.3163], ["C", "2a", 0.3867, 0.7813, 0.5575], ["C", "2a", 0.4274, 0.4677, 0.884], ["C", "2a", 0.4643, 0.576, 0.7555], ["H", "2a", 0.027, 0.1578, 0.6716], ["H", "2a", 0.0461, 0.9215, 0.4016], ["H", "2a", 0.0593, 0.1231, 0.3457], ["H", "2a", 0.1464, 0.5836, 0.817], ["H", "2a", 0.1655, 0.0448, 0.7379], ["H", "2a", 0.1717, 0.0392, 0.1612], ["H", "2a", 0.1825, 0.1733, 0.6048], ["H", "2a", 0.1863, 0.3767, 0.2051], ["H", "2a", 0.1993, 0.8539, 0.2424], ["H", "2a", 0.2234, 0.4957, 0.3442], ["H", "2a", 0.2929, 0.7593, 0.748], ["H", "2a", 0.3036, 0.8507, 0.5106], ["H", "2a", 0.31, 0.5291, 0.2061], ["H", "2a", 0.3368, 0.2208, 0.3836], ["H", "2a", 0.351, 0.2146, 0.9257], ["H", "2a", 0.3677, 0.5422, 0.9441], ["H", "2a", 0.3922, 0.2368, 0.7662], ["H", "2a", 0.4245, 0.6995, 0.4867], ["H", "2a", 0.4799, 0.9359, 0.0592], ["H", "2a", 0.4927, 0.9939, 0.3136], ["O", "2a", 0.0991, 0.2883, 0.9218], ["O", "2a", 0.1039, 0.8042, 0.9706], ["O", "2a", 0.2204, 0.5555, 0.6267], ["O", "2a", 0.4268, 0.2087, 0.1992], ["O", "2a", 0.4986, 0.4002, 0.3882]]}}, "measured": ["Measured at 150 K: a = 9.091 Å, b = 7.474 Å, c = 9.459 Å and β = 94.80° (Clark et al., Organic letters, 2007; COD 1505307). The relaxed volume is 5.9% smaller. In the measured cell, the relaxed fractional coordinates put every atom but H within 0.22 Å of its measured place, and every H within 0.33 Å. A measured place of H is often rough, above all where it was found with X-rays, which hardly see H and put it too near the atom that it is bonded to."], "notes_on_the_results": {"notes": ["DFT reaches this structure both by itself and after a learned potential has taken the relaxation's first steps. No distortion of lower symmetry was looked for, except any that an order of spins or orbitals brings, so the crystal may be unstable against one.", "Its volume ends 6% smaller than in the measured structure from which it began. The calculation leaves out thermal and zero-point expansion.", "The strongest bonds, judged by their lengths, form separate C₁₃H₂₀O₅ groups, and the shortest contact between those is H–O at 2.15 Å. Between atoms other than H it is C–O at 3.13 Å.", "No moments survive from a start with parallel spins.", "The band gap is indirect, from the zone-boundary point k = (0, 0, 0.5) to the zone-boundary point k = (0.5, 0, 0). The least direct gap lies at a point near k = (0.07, 0, −0.19). Here k is in the reciprocal axes of the conventional cell."]}, "run_times": {"relaxation_and_ground_state": ["The learned potential PET-MAD, first guess at the structure, which DFT may not use (76 atoms): 52 s on 4 vCPUs (Intel Xeon).", "r²SCAN+rVV10 single point, 2 runs (76 atoms, 3×3×3 k-mesh, spin-polarised): 24 to 29 s each on 16 vCPUs (AMD EPYC).", "r²SCAN+rVV10 relaxation, 3 runs (76 atoms): from 29 s (12 k-points, 12 steps) to 45 s (3×3×3 k-mesh, 13 steps) on 16 vCPUs (AMD EPYC), summing to 1.8 min.", "r²SCAN+rVV10 single point with band energies, 2 runs (76 atoms, 16 k-points): 35 s (bands at 48 k-points) and 73 s (bands at 70 k-points) on 16 vCPUs.", "Together these used 75 vCPU-minutes."]}}